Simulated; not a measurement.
{"formula": "K7Cu3O8", "space_group": "P-1", "property": "Bader charges", "method": {"name": "r²SCAN, with Bader's analysis of the density", "program": "our DFT code", "known_error": "In our tests on over 100 crystals, our DFT code's and VASP's mean charges of an element differed by 0.01 e in the median, and by about 0.3 e at most, in perchlorates, where our DFT code's match a calculation with all the electrons."}, "notes": ["Sites are numbered by element in the order of the structure's list, and are given only where an element's atoms differ by 0.05 e or more.", "A Bader charge is not an oxidation state: in a salt it's usually smaller, and in an alloy it also counts how the atoms share the space.", "Our own script averages the atoms' charges, and gives any maximum of the density on a bond between two like atoms of a non-metal or metalloid to those atoms.", "The remaining notes are on the crystal's structure and ground state.", "In our tests on oxides and fluorides of Cu or Ag that is beyond divalent, the gap in r²SCAN was typically 45 to 65% narrower than HSE06's, which may itself be too wide."], "values": {"mean_charges_e": {"K": 0.82, "Cu": 1.16, "O": -1.15}, "charges_of_unlike_sites_e": {"O1": -1.11, "O2": -1.1, "O3": -1.2, "O4": -1.2}, "mean_basin_volumes_Å3": {"K": 20.2, "Cu": 13.2, "O": 16.5}}, "structure": {"cell": {"a": 6.026, "b": 6.721, "c": 8.496, "alpha": 70.73, "beta": 75.71, "gamma": 86.37}, "sites": [["K", "1a", 0, 0, 0], ["K", "2i", 0.2651, 0.4033, 0.1103], ["K", "2i", 0.2573, 0.3644, 0.54], ["K", "2i", 0.3893, 0.8459, 0.2159], ["Cu", "1b", 0, 0, 0.5], ["Cu", "2i", 0.2511, 0.7566, 0.7298], ["O", "2i", 0.0524, 0.9891, 0.704], ["O", "2i", 0.1311, 0.7394, 0.5482], ["O", "2i", 0.3534, 0.8071, 0.8975], ["O", "2i", 0.4033, 0.5119, 0.752]], "relaxed_in": "r²SCAN", "starting_structure": "a calculated one from the Open Quantum Materials Database"}, "ground_state": {"method": "r²SCAN", "program": "our DFT code", "energy_above_hull_meV_per_atom": 3, "magnetic_order": "none"}, "run_times": {"this_property": ["Our DFT code, r²SCAN single point with Bader charges (18 atoms, 120 k-points): 18 s on 16 vCPUs (Intel Xeon)."]}}